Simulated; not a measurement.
{"formula": "Rb2Cu(CO3)2", "space_group": "C2/m", "property": "Bader charges", "method": {"name": "r²SCAN+U (U = 3 eV on Cu), with Bader's analysis of the density", "program": "our DFT code", "known_error": "In our tests on over 100 crystals, our DFT code's and VASP's mean charges of an element differed by 0.01 e in the median, and by about 0.3 e at most, in perchlorates, where our DFT code's match a calculation with all the electrons."}, "notes": ["Sites are numbered by element in the order of the structure's list, and are given only where an element's atoms differ by 0.05 e or more.", "A Bader charge is not an oxidation state: in a salt it's usually smaller, and in an alloy it also counts how the atoms share the space.", "Our own script averages the atoms' charges, and gives any maximum of the density on a bond between two like atoms of a non-metal or metalloid to those atoms.", "The remaining notes are on the crystal's structure and ground state.", "In our tests on ten oxides and oxychlorides of divalent Cu, the gap in r²SCAN with a U missed measured ones by 0.4 eV on average, and was from 1.0 too narrow to 0.4 too wide.", "r²SCAN+U can choose the wrong magnetic order, or give one to a crystal that really has none."], "caution": "The crystal's structure or ground state is in some doubt; see the notes after the results.", "structure": {"cell": {"a": 11.786, "b": 4.919, "c": 6.527, "beta": 117}, "sites": [["Rb", "4i", 0.1893, 0, 0.6894], ["Cu", "2a", 0, 0, 0], ["C", "4i", 0.4943, 0, 0.2097], ["O", "4i", 0.3783, 0, 0.1583], ["O", "8j", 0.0594, 0.2747, 0.2407]], "relaxed_in": "r²SCAN+U (U = 3 eV on Cu)", "starting_structure": "a calculated one from the Alexandria database"}, "values": {"mean_charges_e": {"Rb": 0.89, "Cu": 1.21, "C": 2.34, "O": -1.28}, "charges_of_unlike_sites_e": {"O1": -1.32, "O2": -1.26}, "mean_basin_volumes_Å3": {"Rb": 26.0, "Cu": 13.4, "C": 3.1, "O": 15.8}}, "ground_state": {"method": "r²SCAN+U", "program": "our DFT code", "energy_above_hull_meV_per_atom": 12, "magnetic_order": "antiferromagnetic"}, "notes_on_the_results": {"notes": ["The remaining notes are on the crystal's structure and ground state.", "The crystal lies 12 meV per atom above another structure of this formula, one built by analogy with a form of K₂CuC₂O₆, in space group Fdd2."]}, "run_times": {"this_property": ["Our DFT code, r²SCAN+U single point with Bader charges (22 atoms, 120 k-points, spin-polarised): 23 s on 16 vCPUs (AMD EPYC)."]}}